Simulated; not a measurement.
{"case": "Co in place of Pt at the interface of PtSi(110) on Si(111)", "method": "The results below are calculated by density functional theory, and not measured. Each follows the name of its functional. The learned potential PET-MAD relaxed 241 starting structures. From its lowest, r²SCAN in our DFT code (PAW, 500 eV, Gaussian smearing of 0.1 eV) relaxed 21 to 0.02 eV/Å on a shifted 3×2 k-mesh, and gave the listed sites' values on 6×4. The slab has a dipole correction. Its two ends are held, at the distance that PET-MAD's relaxation or else the clean cell gave, unless r²SCAN's stress across it was over 0.3 GPa and so reset that. HSE06, also in our DFT code, ran on the whole cell at r²SCAN's structures. Its value is its difference from r²SCAN on 3×2, added to r²SCAN's. Taking that on 2×1 instead moves the energies and shifts that are given by up to 0.02 eV. For 3 of HSE06's sites our DFT code warned that a state with a gap or unpaired electrons might lie lower, which wasn't pursued. Band edges are the bulk crystal's in the same functional, placed in the cell by the potential at its atoms. For the lower density, only each region's lowest site, and any undistorted rival of a distorted one, were relaxed again by r²SCAN in a wider cell, with spin where they had it and values on 3×3. The meshes leave a change of under about 0.03 eV between the densities unresolved. A site has spin only where a moment is given. Nothing has spin–orbit coupling.", "check_against_measurements": "This method failed its check against measurements: r²SCAN missed 14 segregation and partition energies at silicides and germanides by 0.46 eV (root mean square), against 0.28 eV for guessing zero, though nearly all of those rest on one study each and about half weren't at equilibrium. Its shifts at the lowest site missed 22 measured changes in the effective barrier, mostly at unknown densities of dopant, by 0.26 eV, against 0.29 eV for guessing no change, and had the right sign for only 11 of the 15 that were 0.1 eV or more. No measurement tested the segregation energy from the semiconductor's interior, which site is lowest, the barriers themselves, or any value in HSE06 or at the lower density.", "numerical_checks": "In 24 cases at contacts, r²SCAN single points in VASP came within 0.08 eV of our DFT code's for one segregation energy each and any shift, and a finer k-mesh moved those by up to 0.04 eV. A longer search found no lower site for that energy but for a form of Se in Si that only a dense sheet can take. A slab thinner by a fifth moved four dopants' energies at one contact by up to 0.07 eV from the semiconductor's interior and 0.13 eV from the metal's.", "limits": "This is one ordered interface at 0 K, with one dopant atom in each cell. It has no steps, dislocations, vacancies, clusters or second phases, which can dominate a real sample, and nothing tests whether so much of the dopant would dissolve.", "interface": "Calculated figures here are r²SCAN's, unless another method is named. PtSi (MnP type, space group Pnma, with a = 5.61, b = 3.61 and c = 5.95 Å before straining) is laid with its (110) face on Si(111), and its [0 0 1] direction along the semiconductor's [1 0 −1]. The semiconductor has r²SCAN's own lattice, and the contact is strained to fit it, by −2.9% along that direction and −0.1% across it. That leaves it under a mean compression of 2.8 GPa, which a relaxed film lacks. That stress raises a dopant's energy inside the contact by about 0.09 eV for each 5 Å³ that it adds, and does the opposite for one that shrinks the crystal. This orientation was picked because it fits a small cell, and needn't be the one in which a real film grows. Inside the contact, atoms have relaxed 0.09 Å (root mean square) off the strained crystal's sites. The Si ends in a plane of 6 Si. The next plane has 6 Si, and the one over it 5 Pt. At the interface, 3 Si and 1 Pt lie off the contact's own sites, and are counted with it. The bonds from the semiconductor to the contact, up to 1.2 times the sum of the covalent radii, are 6 Si–Si of 2.29 to 2.46 Å. The contact lacks 1 Pt, whose site 3.7 Å over the boundary is empty. The slab has 29 Å of the semiconductor under 16 Å of the contact. The contact's far face is held on the strained crystal's sites, and is bare. Hydrogen closes every bond of the semiconductor's far face. The learned potential PET-MAD searched over where each crystal ends and how the two lie, with single atoms of Pt and Si added or removed, and r²SCAN relaxed 10 of its lowest structures. The lowest of those was taken. Short anneals with that potential then found no lower arrangement of the same atoms, and in r²SCAN another is only 0.17 eV higher. The search may have missed a lower structure, and kept only abrupt ones, so any mixing or further reaction of the two crystals is left out. The structure wasn't compared with a measured one.", "definitions": "The segregation energy is that of the cell with Co on the lowest site found at the interface, less that with it on the lowest found in one side's interior, both in place of Pt. It is negative where the dopant prefers the interface, which reaches from about 3.1 Å under the boundary to 3.6 Å over it. The boundary is the height at which Si, below, meets PtSi. The energies in sites count from that lowest site at the interface. Every cell is neutral and has one dopant, so in an interior too the dopants form a sheet. Its carriers can pass to the other side, 1 to 2 nm away, so that reference isn't a bulk crystal's at a set Fermi level. The shift is the doped cell's barrier for electrons less the clean cell's, from the electrostatic potential at the deep atoms of each side, so that it includes any band bending in the first 1 to 2 nm. The barrier for holes changes by as much the other way. A barrier lies between the Fermi level and a band edge of bulk Si, and is negative where the Fermi level is in that band. Co was also tried in place of Si or as an interstitial, with DFT only where the potential put that near the lowest. Sites that replace different atoms are compared at the chemical potentials that the crystals Si and PtSi set.", "dopant_density_in_1e14_per_cm2": 1.3, "segregation_energy_eV": {"from the interior of PtSi": {"r2SCAN": 0.36, "HSE06": 0.36}}, "electron_barrier_shift_eV": {"r2SCAN": 0.05, "HSE06": 0.07}, "lowest_site_at_the_interface": {"relaxed_in": "r2SCAN", "place": "the second atomic layer of PtSi", "sort": "in place of Pt", "height_over_the_boundary_A": 2.3, "neighbours": "5 Si at 2.18 to 2.37 Å and 3 Pt at 2.70 to 2.86 Å", "replaces_atom": 135}, "barriers_eV": {"r2SCAN": {"clean": {"for electrons": 0.39, "for holes": 0.38}, "doped": {"for electrons": 0.44, "for holes": 0.33}}, "HSE06": {"clean": {"for electrons": 0.56, "for holes": 0.59}, "doped": {"for electrons": 0.63, "for holes": 0.52}}}, "at_a_lower_density_in_r2SCAN": {"dopant_density_in_1e14_per_cm2": 0.65, "segregation_energy_eV": {"from the interior of PtSi": 0.33}, "electron_barrier_shift_eV": 0.03, "neighbours_at_the_interface": "5 Si at 2.18 to 2.37 Å and 3 Pt at 2.70 to 2.86 Å"}, "over_all_sorts_of_site_in_r2SCAN": {"lowest_sort": {"at the interface": "in place of Pt", "inside Si": "as an interstitial", "inside PtSi": "in place of Pt"}, "segregation_energy_eV": {"from the interior of Si": -2.12, "from the interior of PtSi": 0.36}, "electron_barrier_shift_eV": 0.05}, "sites": [{"relaxed_in": "r2SCAN", "place": "the interior of Si", "sort": "as an interstitial", "height_over_the_boundary_A": -12.9, "neighbours": "10 Si at 2.38 to 2.74 Å", "moment_muB": {"r2SCAN": 1.1}, "counts_as_the_interface": false, "energy_eV": {"r2SCAN": 2.12}, "raises_the_upper_ends_levels_against_the_lowers_by_eV": {"r2SCAN": 0.26}}, {"relaxed_in": "r2SCAN", "place": "the interior of Si", "sort": "as an interstitial", "height_over_the_boundary_A": -12.5, "neighbours": "6 Si at 2.32 to 2.33 Å", "moment_muB": {"r2SCAN": 1.0}, "counts_as_the_interface": false, "energy_eV": {"r2SCAN": 2.22}}, {"relaxed_in": "r2SCAN", "place": "the second atomic layer of PtSi", "sort": "in place of Pt", "height_over_the_boundary_A": 2.3, "neighbours": "6 Si at 2.24 to 2.55 Å and 2 Pt at 2.84 Å", "replaces_atom": 148, "counts_as_the_interface": true, "energy_eV": {"r2SCAN": 0.3}, "electron_barrier_shift_eV": {"r2SCAN": 0.06}}, {"relaxed_in": "r2SCAN", "place": "the second atomic layer of PtSi", "sort": "in place of Pt", "height_over_the_boundary_A": 2.3, "neighbours": "5 Si at 2.18 to 2.37 Å and 3 Pt at 2.70 to 2.86 Å", "replaces_atom": 135, "counts_as_the_interface": true, "energy_eV": {"r2SCAN": 0.0, "HSE06": 0.0}, "electron_barrier_shift_eV": {"r2SCAN": 0.05, "HSE06": 0.07}}, {"relaxed_in": "r2SCAN", "place": "the second atomic layer of PtSi", "sort": "in place of Pt", "height_over_the_boundary_A": 2.3, "neighbours": "6 Si at 2.20 to 2.43 Å and 2 Pt at 2.75 to 2.81 Å", "replaces_atom": 134, "counts_as_the_interface": true, "energy_eV": {"r2SCAN": 0.05, "HSE06": 0.04}, "electron_barrier_shift_eV": {"r2SCAN": 0.06, "HSE06": 0.06}}, {"relaxed_in": "r2SCAN", "place": "the third atomic layer of PtSi", "sort": "in place of Pt", "height_over_the_boundary_A": 3.6, "neighbours": "6 Si at 2.28 to 2.90 Å and 4 Pt at 2.85 to 2.94 Å", "replaces_atom": 150, "counts_as_the_interface": true, "energy_eV": {"r2SCAN": 0.11}, "electron_barrier_shift_eV": {"r2SCAN": 0.01}}, {"relaxed_in": "r2SCAN", "place": "the interior of PtSi", "sort": "in place of Pt", "height_over_the_boundary_A": 8.4, "neighbours": "6 Si at 2.30 to 2.62 Å and 4 Pt at 2.81 to 2.87 Å", "replaces_atom": 163, "counts_as_the_interface": false, "energy_eV": {"r2SCAN": -0.34}}, {"relaxed_in": "r2SCAN", "place": "the interior of PtSi", "sort": "in place of Pt", "height_over_the_boundary_A": 8.4, "neighbours": "6 Si at 2.27 to 2.63 Å and 4 Pt at 2.79 to 2.88 Å", "replaces_atom": 188, "counts_as_the_interface": false, "energy_eV": {"r2SCAN": -0.36, "HSE06": -0.36}}], "change_in_an_electrons_potential_energy": {"about": "In r²SCAN, with the dopant on that lowest site: the median over the other atoms in slices of 4 Å, against the deep atoms of Si.", "height_over_the_boundary_A": [-30, -27, -23, -18, -14, -10, -6, -2, 2, 6, 10, 14, 16], "eV": [0.0, 0.0, 0.0, 0.0, 0.0, 0.0, 0.0, 0.0, -0.02, -0.03, -0.05, -0.05, -0.04]}, "structures": {"about": "Cartesian positions in Å, both relaxed in r²SCAN. The doped one has the lowest site at the interface, and began from PET-MAD's relaxed structure. Atoms count from 1.", "cell": [[0.0, 6.6678, 0.0], [-11.5489, 0.0, 0.0], [0.0, 0.0, 61.2814]], "boundary_z": 38.18, "held_atoms": [1, 2, 8, 9, 15, 16, 22, 23, 29, 30, 36, 37, 43, 44, 45, 46, 47, 48, 179, 180, 181, 182, 183, 184, 185, 203, 204, 205, 206, 207, 208, 209], "clean": ["Si -3.852 2.207 7.995", "Si -1.927 3.318 8.755", "Si -1.927 3.312 11.110", "Si -0.002 4.423 11.896", "Si -0.003 4.419 14.253", "Si -9.627 5.529 15.039", "Si -9.627 5.525 17.397", "Si -5.777 5.540 7.995", "Si -3.852 6.652 8.755", "Si -3.852 6.646 11.109", "Si -1.927 1.089 11.896", "Si -1.927 1.085 14.253", "Si -0.003 2.195 15.039", "Si -0.003 2.191 17.397", "Si -0.002 2.207 7.995", "Si -9.627 3.318 8.755", "Si -9.627 3.312 11.110", "Si -7.702 4.423 11.896", "Si -7.702 4.419 14.253", "Si -5.777 5.529 15.039", "Si -5.777 5.525 17.396", "Si -1.927 5.540 7.995", "Si -0.002 6.652 8.755", "Si -0.002 6.646 11.110", "Si -9.627 1.089 11.896", "Si -9.627 1.085 14.253", "Si -7.702 2.195 15.039", "Si -7.702 2.191 17.397", "Si -7.702 2.207 7.995", "Si -5.777 3.318 8.755", "Si -5.777 3.312 11.109", "Si -3.852 4.423 11.896", "Si -3.852 4.419 14.253", "Si -1.927 5.529 15.039", "Si -1.928 5.524 17.397", "Si -9.627 5.540 7.995", "Si -7.702 6.652 8.755", "Si -7.702 6.646 11.109", "Si -5.777 1.089 11.896", "Si -5.777 1.085 14.253", "Si -3.852 2.195 15.040", "Si -3.852 2.191 17.397", "H -3.852 2.207 6.500", "H -5.777 5.540 6.500", "H -0.002 2.207 6.500", "H -1.927 5.540 6.500", "H -7.702 2.207 6.500", "H -9.627 5.540 6.500", "Si -7.702 6.635 18.183", "Si -7.702 6.631 20.540", "Si -5.777 1.074 21.326", "Si -5.777 1.070 23.684", "Si -3.851 2.179 24.472", "Si -3.851 2.175 26.831", "Si -1.925 3.284 27.621", "Si -1.924 3.279 29.981", "Si 0.004 4.394 30.771", "Si -11.539 4.393 33.133", "Si -9.615 5.519 33.952", "Si -9.627 3.301 18.183", "Si -9.627 3.297 20.540", "Si -7.703 4.408 21.327", "Si -7.704 4.404 23.685", "Si -5.777 5.514 24.467", "Si -5.777 5.509 26.823", "Si -3.851 6.616 27.610", "Si -3.850 6.608 29.966", "Si -1.942 1.057 30.776", "Si -1.953 1.049 33.141", "Si 0.000 2.147 33.860", "Si -3.852 6.635 18.182", "Si -3.853 6.630 20.540", "Si -1.928 1.072 21.326", "Si -1.929 1.067 23.684", "Si -0.005 2.177 24.469", "Si -0.006 2.171 26.826", "Si -9.632 3.282 27.608", "Si -9.634 3.276 29.962", "Si -7.717 4.388 30.742", "Si -7.726 4.386 33.095", "Si -5.800 5.490 33.830", "Si -5.777 3.302 18.183", "Si -5.777 3.298 20.541", "Si -3.852 4.407 21.327", "Si -3.851 4.403 23.685", "Si -1.926 5.512 24.473", "Si -1.924 5.507 26.831", "Si -0.005 6.621 27.628", "Si -0.005 6.619 29.991", "Si -9.616 1.056 30.761", "Si -9.601 1.056 33.121", "Si -7.660 2.169 33.891", "Si -0.003 6.635 18.183", "Si -0.003 6.630 20.540", "Si -9.628 1.073 21.326", "Si -9.628 1.068 23.683", "Si -7.704 2.179 24.467", "Si -7.705 2.174 26.823", "Si -5.781 3.285 27.606", "Si -5.785 3.281 29.960", "Si -3.858 4.380 30.748", "Si -3.864 4.368 33.101", "Si -1.943 5.473 33.883", "Si -1.927 3.301 18.183", "Si -1.927 3.296 20.541", "Si -0.003 4.407 21.327", "Si -0.002 4.402 23.685", "Si -9.629 5.514 24.474", "Si -9.629 5.510 26.834", "Si -7.700 6.620 27.612", "Si -7.696 6.616 29.969", "Si -5.766 1.061 30.747", "Si -5.752 1.060 33.101", "Si -3.867 2.178 33.982", "Si -9.608 5.521 36.344", "Si -7.639 -0.007 37.115", "Si -6.951 -0.052 39.418", "Si -0.013 2.095 36.195", "Si -9.594 3.217 36.851", "Si -9.608 3.187 39.135", "Si -5.817 5.487 36.163", "Si -3.903 6.565 36.942", "Si -4.335 6.084 39.184", "Si -7.605 2.176 36.253", "Si -5.792 3.370 37.217", "Si -5.982 4.201 39.527", "Si -1.959 5.430 36.228", "Si -0.075 6.554 37.040", "Si -0.489 6.509 39.362", "Si -3.883 2.185 36.387", "Si -1.878 3.214 37.075", "Si -1.465 3.092 39.383", "Pt -2.300 5.265 40.411", "Pt -11.103 1.701 40.481", "Pt -11.180 4.496 40.274", "Pt -1.723 0.755 42.190", "Si -10.027 6.392 41.382", "Si -0.925 4.777 42.452", "Si -3.075 2.366 40.935", "Pt -2.536 3.163 43.430", "Pt -11.073 6.275 43.600", "Pt -10.482 2.125 44.845", "Pt -1.793 5.397 45.136", "Si -9.821 4.526 44.544", "Si -1.192 2.918 45.481", "Si -3.062 0.546 44.104", "Si -0.095 2.467 42.759", "Pt -8.281 4.800 40.372", "Pt -5.227 1.336 40.470", "Pt -4.718 3.984 41.656", "Pt -7.609 0.552 41.910", "Si -3.901 6.458 41.647", "Si -6.941 4.788 42.402", "Si -8.968 2.427 41.285", "Pt -8.206 3.086 43.467", "Pt -5.358 6.225 43.523", "Pt -4.724 2.067 44.913", "Pt -7.555 5.384 45.150", "Si -4.067 4.538 44.557", "Si -6.956 2.919 45.561", "Si -8.841 0.473 44.016", "Si -5.951 2.148 42.805", "Pt -2.478 1.158 46.547", "Pt -11.125 4.328 46.629", "Pt -10.481 0.140 48.031", "Pt -1.800 3.454 48.199", "Si -9.838 2.607 47.628", "Si -1.174 0.973 48.625", "Si -3.079 5.241 47.151", "Si -0.178 0.328 45.985", "Pt -2.472 5.855 49.625", "Pt -11.104 2.452 49.676", "Pt -10.495 4.821 51.179", "Pt -1.780 1.503 51.172", "Si -9.821 0.681 50.695", "Si -1.231 5.729 51.818", "Si -3.085 3.313 50.243", "Si -0.193 5.005 49.117", "Pt -2.461 3.920 52.719", "Pt -11.122 0.528 52.673", "Pt -10.461 2.881 54.221", "Pt -1.799 6.273 54.267", "Si -9.849 5.413 53.706", "Si -1.187 3.741 54.781", "Si -3.072 1.388 53.234", "Si -0.204 3.002 52.306", "Pt -8.269 1.156 46.547", "Pt -5.337 4.373 46.639", "Pt -4.711 0.131 48.035", "Pt -7.574 3.476 48.182", "Si -4.054 2.616 47.614", "Si -6.973 0.978 48.618", "Si -8.885 5.240 47.133", "Si -5.983 0.302 45.994", "Pt -8.251 5.853 49.632", "Pt -5.331 2.438 49.654", "Pt -4.718 4.812 51.173", "Pt -7.555 1.508 51.166", "Si -4.046 0.677 50.688", "Si -7.005 5.729 51.817", "Si -8.861 3.320 50.239", "Si -5.976 5.006 49.134", "Pt -8.235 3.920 52.719", "Pt -5.348 0.528 52.673", "Pt -4.686 2.881 54.221", "Pt -7.574 6.273 54.267", "Si -4.074 5.413 53.706", "Si -6.962 3.741 54.781", "Si -8.847 1.388 53.234", "Si -5.978 3.001 52.304"], "doped": ["Si -3.852 2.207 8.073", "Si -1.927 3.318 8.832", "Si -1.928 3.308 11.186", "Si -0.003 4.418 11.973", "Si -0.004 4.410 14.329", "Si -9.628 5.520 15.115", "Si -9.629 5.512 17.472", "Si -5.777 5.540 8.073", "Si -3.852 6.652 8.832", "Si -3.853 6.642 11.186", "Si -1.928 1.084 11.973", "Si -1.929 1.076 14.329", "Si -0.004 2.186 15.115", "Si -0.005 2.178 17.472", "Si -0.002 2.207 8.073", "Si -9.626 3.318 8.832", "Si -9.627 3.308 11.186", "Si -7.702 4.418 11.973", "Si -7.703 4.410 14.329", "Si -5.778 5.520 15.115", "Si -5.779 5.512 17.472", "Si -1.927 5.540 8.073", "Si -0.002 6.652 8.832", "Si -0.003 6.642 11.186", "Si -9.627 1.084 11.973", "Si -9.628 1.076 14.329", "Si -7.703 2.186 15.115", "Si -7.704 2.178 17.472", "Si -7.702 2.207 8.073", "Si -5.777 3.318 8.832", "Si -5.778 3.308 11.186", "Si -3.853 4.418 11.973", "Si -3.853 4.410 14.329", "Si -1.929 5.520 15.115", "Si -1.929 5.512 17.472", "Si -9.626 5.540 8.073", "Si -7.702 6.652 8.832", "Si -7.702 6.642 11.186", "Si -5.778 1.084 11.973", "Si -5.778 1.076 14.329", "Si -3.854 2.186 15.115", "Si -3.854 2.178 17.472", "H -3.852 2.207 6.578", "H -5.777 5.540 6.578", "H -0.002 2.207 6.578", "H -1.927 5.540 6.578", "H -7.701 2.207 6.578", "H -9.626 5.540 6.578", "Si -7.704 6.622 18.258", "Si -7.705 6.614 20.615", "Si -5.779 1.056 21.400", "Si -5.780 1.049 23.757", "Si -3.855 2.157 24.545", "Si -3.855 2.149 26.903", "Si -1.929 3.259 27.691", "Si -1.929 3.250 30.051", "Si -0.002 4.364 30.840", "Si -11.545 4.357 33.201", "Si -9.617 5.491 33.992", "Si -9.629 3.288 18.258", "Si -9.630 3.280 20.615", "Si -7.706 4.390 21.401", "Si -7.707 4.383 23.758", "Si -5.780 5.492 24.540", "Si -5.781 5.483 26.895", "Si -3.857 6.590 27.685", "Si -3.859 6.579 30.041", "Si -1.951 1.028 30.844", "Si -1.965 1.018 33.207", "Si -0.010 2.106 33.921", "Si -3.854 6.621 18.257", "Si -3.855 6.613 20.614", "Si -1.931 1.055 21.400", "Si -1.932 1.046 23.757", "Si -0.008 2.156 24.542", "Si -0.010 2.147 26.898", "Si -9.635 3.259 27.677", "Si -9.638 3.251 30.030", "Si -7.717 4.357 30.811", "Si -7.724 4.351 33.163", "Si -5.801 5.458 33.904", "Si -5.779 3.288 18.258", "Si -5.780 3.281 20.616", "Si -3.854 4.390 21.401", "Si -3.854 4.381 23.759", "Si -1.930 5.491 24.546", "Si -1.929 5.483 26.905", "Si -0.009 6.596 27.700", "Si -0.011 6.591 30.064", "Si -9.619 1.031 30.824", "Si -9.606 1.030 33.179", "Si -7.673 2.139 33.980", "Si -0.005 6.621 18.257", "Si -0.006 6.613 20.614", "Si -9.630 1.056 21.399", "Si -9.631 1.048 23.756", "Si -7.706 2.157 24.540", "Si -7.708 2.149 26.896", "Si -5.783 3.259 27.678", "Si -5.786 3.251 30.032", "Si -3.861 4.350 30.824", "Si -3.865 4.335 33.180", "Si -1.945 5.446 33.953", "Si -1.929 3.288 18.258", "Si -1.930 3.280 20.615", "Si -0.005 4.390 21.402", "Si -0.006 4.381 23.759", "Si -9.632 5.494 24.547", "Si -9.633 5.488 26.906", "Si -7.702 6.595 27.685", "Si -7.698 6.587 30.042", "Si -5.772 1.034 30.828", "Si -5.761 1.033 33.187", "Si -3.872 2.146 34.070", "Si -9.609 5.487 36.367", "Si -7.651 -0.055 37.181", "Si -6.984 -0.106 39.486", "Si -0.023 2.044 36.253", "Si -9.626 3.196 36.902", "Si -9.893 3.334 39.155", "Si -5.819 5.451 36.236", "Si -3.898 6.519 37.020", "Si -4.362 6.026 39.258", "Si -7.628 2.140 36.351", "Si -5.808 3.334 37.296", "Si -6.049 4.160 39.601", "Si -1.948 5.396 36.299", "Si -0.054 6.503 37.120", "Si -0.337 6.276 39.458", "Si -3.884 2.149 36.484", "Si -1.867 3.182 37.141", "Si -1.368 3.125 39.433", "Pt -2.258 5.201 40.461", "Pt -11.115 1.654 40.488", "Co -11.229 4.393 40.506", "Pt -1.709 0.756 42.194", "Si -10.144 6.263 41.382", "Si -0.898 4.816 42.452", "Si -3.051 2.364 40.919", "Pt -2.494 3.179 43.431", "Pt -11.072 6.286 43.655", "Pt -10.481 2.158 44.820", "Pt -1.789 5.403 45.167", "Si -9.806 4.530 44.562", "Si -1.177 2.930 45.479", "Si -3.045 0.553 44.108", "Si -0.068 2.510 42.705", "Pt -8.392 4.742 40.488", "Pt -5.215 1.329 40.486", "Pt -4.712 3.969 41.675", "Pt -7.622 0.562 41.887", "Si -3.871 6.452 41.660", "Si -6.929 4.801 42.432", "Si -9.008 2.437 41.248", "Pt -8.202 3.071 43.447", "Pt -5.339 6.229 43.534", "Pt -4.712 2.081 44.894", "Pt -7.545 5.385 45.146", "Si -4.051 4.535 44.565", "Si -6.951 2.921 45.544", "Si -8.841 0.485 44.004", "Si -5.954 2.136 42.796", "Pt -2.471 1.176 46.540", "Pt -11.116 4.326 46.654", "Pt -10.475 0.151 48.025", "Pt -1.798 3.447 48.209", "Si -9.831 2.605 47.637", "Si -1.171 0.976 48.625", "Si -3.082 5.235 47.160", "Si -0.172 0.356 45.987", "Pt -2.471 5.862 49.618", "Pt -11.101 2.447 49.690", "Pt -10.492 4.825 51.170", "Pt -1.782 1.503 51.179", "Si -9.816 0.676 50.697", "Si -1.230 5.728 51.813", "Si -3.085 3.313 50.247", "Si -0.191 5.008 49.111", "Pt -2.461 3.920 52.719", "Pt -11.122 0.528 52.674", "Pt -10.461 2.881 54.221", "Pt -1.799 6.273 54.267", "Si -9.849 5.413 53.706", "Si -1.187 3.741 54.781", "Si -3.072 1.388 53.234", "Si -0.202 3.005 52.304", "Pt -8.264 1.163 46.535", "Pt -5.337 4.363 46.649", "Pt -4.707 0.142 48.020", "Pt -7.571 3.469 48.190", "Si -4.054 2.615 47.625", "Si -6.968 0.981 48.611", "Si -8.876 5.242 47.131", "Si -5.976 0.313 45.979", "Pt -8.246 5.857 49.623", "Pt -5.330 2.432 49.668", "Pt -4.716 4.817 51.169", "Pt -7.555 1.503 51.172", "Si -4.045 0.671 50.690", "Si -7.003 5.727 51.813", "Si -8.856 3.319 50.242", "Si -5.970 5.009 49.126", "Pt -8.235 3.920 52.719", "Pt -5.348 0.528 52.674", "Pt -4.686 2.881 54.221", "Pt -7.573 6.273 54.267", "Si -4.074 5.413 53.706", "Si -6.962 3.741 54.781", "Si -8.847 1.388 53.234", "Si -5.977 3.003 52.304"]}, "notes_on_the_results": {"warnings": ["In r²SCAN Co lies lower inside PtSi than on any site that was found at the interface."]}, "run_times": ["r²SCAN relaxation in our DFT code, 5 runs (210 to 211 atoms): 421 to 1,491 s each on 16 vCPUs (AMD EPYC, Intel Xeon).", "search of the dopant's sites with the learned potential PET-MAD (210 atoms): 1,159 s on 16 vCPUs (AMD EPYC).", "run in our DFT code that needed a larger machine, 17 runs (210 to 211 atoms): 490 to 1,096 s each on 16 vCPUs (AMD EPYC).", "r²SCAN relaxation in our DFT code, 20 runs (210 to 420 atoms): 365 to 716 s each on 32 vCPUs (AMD EPYC).", "r²SCAN single point in our DFT code, 17 runs (2 to 210 atoms): 3 to 999 s each on 16 vCPUs (AMD EPYC).", "run in our DFT code that needed a larger machine (211 atoms): 936 s on 32 vCPUs (AMD EPYC).", "r²SCAN single point in our DFT code (211 atoms): 1,013 s on 60 vCPUs (Intel Xeon).", "r²SCAN single point in our DFT code, 4 runs (211 to 420 atoms): 412 to 1,025 s each on 32 vCPUs (AMD EPYC).", "HSE06 single point in our DFT code, 4 runs (210 atoms): 358 to 414 s each on 32 vCPUs (AMD EPYC).", "HSE06 single point in our DFT code, 4 runs (210 atoms): 205 to 259 s each on 16 vCPUs (AMD EPYC).", "r²SCAN band edges of a bulk crystal in our DFT code, 2 runs (2 atoms): 5 s each on 16 vCPUs (AMD EPYC).", "HSE06 band edges of a bulk crystal in our DFT code (2 atoms): 7 s on 16 vCPUs (AMD EPYC)."]}